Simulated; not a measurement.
{"formula": "LiSc3Pu3S8", "space_group": "R-3m", "property": "magnetic ground state among collinear orders", "method": {"name": "r²SCAN", "program": "dft", "known_error": "On compounds of Ce, Yb and the actinides in our tests, it told rightly whether a magnet has a net moment or is an antiferromagnet in 29 of 41, and gave moments to 30 of 43 that have no magnetic order."}, "notes": ["The moments are spins alone, and a site's is that within a sphere whose radius is about 0.4 of its atom's shortest bond.", "A label such as S1 counts that element's sites, in the structure's order.", "The values with spin–orbit coupling rest on a further run, with no atom moved and the spins started along c. All the others leave it out. A small change in an actinide's spin doesn't show that the coupling matters little.", "A partly filled 5f shell has several states in r²SCAN, and a calculation can end in one that is up to 0.1 eV per atom above the lowest, with another gap and another ranking of the magnetic orders.", "The moments on plutonium are the spins alone, without the orbital moment, which opposes the spin and is usually as large or larger. The real moments on plutonium, and their order, may be quite different, or they may vanish. With five 5f electrons plutonium's real moment is about 1 μB at most, and with six it is zero, so a larger spin here doesn't mean a larger real moment.", "The fillings of the 5f orbitals in these states weren't compared, so some of the difference between them may not be a coupling of the spins.", "r²SCAN puts the filled 5f levels of plutonium too high and the empty ones too low, so the real gap may be much wider than r²SCAN's.", "The ground state's band edges weren't searched for again with spin–orbit coupling, so its gap with that may be too wide. The ground state's two gaps alone don't show whether spin–orbit coupling has inverted the bands.", "With spin–orbit coupling a gap in r²SCAN is usually too narrow, unless the bands are inverted, so it needn't be nearer the real one than the gap without."], "caution": "Some of these results are doubtful; see the notes after them.", "structure": {"cell": {"a": 7.566, "c": 18.939}, "sites": [["Li", "3a", 0, 0, 0], ["Sc", "9e", 0.5, 0, 0], ["Pu", "9d", 0.5, 0, 0.5], ["S", "6c", 0, 0, 0.2569], ["S", "18h", 0.1632, 0.8368, 0.5899]], "relaxed_in": "r²SCAN", "starting_structure": "a calculated one from the Alexandria database"}, "values": {"magnetic_order": "antiferromagnetic", "kind_of_order_is_decided_in_this_method": true, "net_moment_μB_per_formula_unit": 0.0, "site_moments_μB": {"Pu": [4.88, -4.88], "S1": [0.03, -0.03], "S2": [0.04, -0.04]}, "with_spin_orbit": {"sizes_of_spin_moments_μB": {"Pu": 4.68}}, "without_it_on_the_same_k_points": {"sizes_of_spin_moments_μB": {"Pu": 4.88}}, "list_of_orders": [{"order": "the ground state's order (spins opposed in none of the Pu–Pu pairs at 3.79 Å, none at 6.56 Å and all at 6.70 Å)", "energy_meV_per_magnetic_atom": -93}, {"order": "parallel spins", "energy_meV_per_magnetic_atom": 0}, {"order": "spins opposed in 2/3 of the Pu–Pu pairs at 3.79 Å, 2/3 at 6.56 Å and 1/3 at 6.70 Å", "energy_meV_per_magnetic_atom": 31}, {"order": "spins opposed in 2/3 of the Pu–Pu pairs at 3.79 Å, 1/3 at 6.56 Å and 2/3 at 6.70 Å", "energy_meV_per_magnetic_atom": 58}]}, "ground_state": {"method": "r²SCAN", "program": "dft", "energy_above_hull_meV_per_atom": 49}, "notes_on_the_results": {"notes": ["By their coarse meshes of k-points, the list's energies can be several meV off.", "Spins are parallel out to 6.55 Å, and opposed in all of the Pu–Pu pairs at 6.68 Å and in none at 7.57 Å. The spins form alternating (001) layers, 6.3 Å apart.", "This is the lowest state found from six collinear starts. The list's distances and energies, per Pu, are from rougher runs with fewer k-points, on the structure relaxed from parallel spins. With the two compared states relaxed and with the full k-points, this state lies 92 meV per Pu below parallel spins. The list leaves out further states, from +60 up. In the list, the states at 0, +31 and +58 are metals."]}}